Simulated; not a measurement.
{"formula": "Cu4Au4Ga", "space_group": "I4/mmm", "property": "Bader charges", "method": {"name": "r²SCAN, with Bader's analysis of the density", "program": "our DFT code", "known_error": "In our tests on over 100 crystals, our DFT code's and VASP's mean charges of an element differed by 0.01 e in the median, and by about 0.3 e at most, in perchlorates, where our DFT code's match a calculation with all the electrons."}, "notes": ["A Bader charge is not an oxidation state: in a salt it's usually smaller, and in an alloy it also counts how the atoms share the space.", "Our own script averages the atoms' charges, and gives any maximum of the density on a bond between two like atoms of a non-metal or metalloid to those atoms.", "Electrons between the atoms, as in an electride, count as an atom's unless the density has a maximum there.", "The values leave out spin–orbit coupling."], "structure": {"cell": {"a": 8.681, "c": 3.518}, "sites": [["Cu", "8i", 0.3509, 0, 0], ["Au", "8h", 0.3354, 0.3354, 0], ["Ga", "2a", 0, 0, 0]], "relaxed_in": "r²SCAN", "starting_structure": "a calculated one from the Alexandria database"}, "values": {"mean_charges_e": {"Cu": 0.22, "Au": -0.41, "Ga": 0.76}, "mean_basin_volumes_Å3": {"Cu": 11.8, "Au": 18.5, "Ga": 11.6}}, "ground_state": {"method": "r²SCAN", "program": "our DFT code", "energy_above_hull_meV_per_atom": 59, "magnetic_order": "none"}, "run_times": {"this_property": ["Our DFT code, r²SCAN single point with Bader charges (9 atoms, 648 k-points): 26 s on 4 vCPUs (AMD EPYC)."]}}